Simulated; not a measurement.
{"property": "capture of carriers at a defect's level", "host": "4H-SiC", "formula": "SiC", "space_group": "P6_3mc", "defect": "N on a site of C next to an interstitial N", "symbol": "N_C–N_i", "level": "(+1/0)", "lies_on": "the quasi-cubic site of C", "method": "Every value is calculated by DFT, and not measured, in our plane-wave PAW DFT code. Each is under its method's name: the screened hybrid HSE06; DD-r²SCAN, which is r²SCAN with a share of 1/ε∞ = 0.151 of unscreened exact exchange; the middle-range hybrid HISS; or plain r²SCAN, whose gap is too narrow. The cell has 160 sites, on r²SCAN's lattice, with a shifted 2×2×2 k-mesh and smooth cutoffs centred on 480 eV (HSE06 and HISS) and 510 eV (DD-r²SCAN and r²SCAN). Each charge's start came from a search of many sites, shapes and spins in r²SCAN and HSE06, on an earlier build. HSE06 relaxed those starts. To find two states that a downhill path joins, one charge's structure is then given the other charge and relaxed. Each method relaxed both states at those spins, and followed each along the line through the minima, with closed shells kept unpolarised. Lower electronic states were searched for at both minima's structures, and not at the other points. The points take a looser SCF tolerance than the default, which moved a test's energy by under 0.2 meV. Where the carrier leaves its orbital on the defect, the difference of the two curves is extended as a straight line. Levels have Kumagai and Oba's correction (Phys. Rev. B 89, 195205), and count from that method's own band edges. The ions beyond the cell are added, as a second vibration that a point charge displaces, to the relaxation energies, Huang–Rhys factors, light, barriers and cross-sections. Cross-sections follow Alkauskas, Yan and Van de Walle (Phys. Rev. B 90, 075202), on each method's anharmonic curves. All take HSE06's electron–phonon coupling with the bands within 26 meV of the edge, uncorrected for the cell's charge, and a point charge's Sommerfeld factor at HSE06's harmonic mean mass. That analysis is by our own code. There is no spin–orbit coupling, dispersion term, vibrational entropy or narrowing of the gap by vibrations.", "lab_check": {"result": "This kind missed most of the marks that were set before it was compared with measurements. Only its levels passed. The figures are HSE06's, mostly for Si, Ge and GaN, and no gate oxide or silicon nitride was checked.", "levels": "Passed in HSE06 and DD-r²SCAN, and missed in the other two. 55 of 57 were found, and missed by 0.13 eV on average (10% of the gap), and by up to 0.67. DD-r²SCAN's missed by 0.13, HISS's by 0.18 and r²SCAN's by 0.28. Differences within a host missed by 0.14 eV, which is 90% of their mean size, though those over 0.2 eV had the right sign in 93% of pairs. The only three in oxides (Ga₂O₃ and ZnO) were all about 0.4 eV too shallow (34 to 71% of their depth). HSE06's gaps of GaN and AlN are 8% too narrow, and the other hybrids' 5 to 16% too wide. Oxides' gaps may be further off.", "relaxation_energies": "Missed. 20 were too large by 0.17 eV on average (53% of the measured mean), as an offset and not a factor, and the other hybrids' were larger still. In GaN about 0.07 eV of that comes from how the measured ones are defined. Changes within a host were good to 28%, and those over 0.1 eV had the right sign in 96% of pairs. Ten phonon energies were 37% too low, largely as they leave out the ions beyond the cell.", "light": "Missed. All 16 energies were too low, by 0.45 eV on average (17%; DD-r²SCAN's missed by 12% and HISS's by 11%) and by up to 1.3 in ZnO, though changes over 0.2 eV within a host all had the right sign. Ten widths in GaN were within 11% on average, but their order was unreliable.", "cross_sections": "Missed badly. 30 of 44 got a value. The 16 that release under three times their relaxation energy were off by a median factor of 10, and by up to 10⁵. The other 14 were off by a median factor of about 6,000, and by up to 10¹⁰ or more, nearly all too low, as were all 7 at attractive centres.", "barriers": "Missed. The cross-sections' own had a value for only 11, which missed by 0.02 eV on average, or as much as their size. Of the 16 classical barriers on the curves, 8 were under 0.1 eV, and the rest were 0.12 to 2.3 eV. So a high barrier or a small cross-section here doesn't show that the real capture is slow."}, "known_error": "A random sample, of 69 levels of 25 defects, was repeated in HSE06 in a cell about twice as large, at one k-point. In gaps over 2 eV the levels moved by 0.3% of the gap on average, the relaxation energies by 1.5% of their mean and the barriers by 5% of theirs. In narrower gaps those were 1.3%, 7% and 27%, the last mostly in a few cases. Cross-sections typically moved under twofold, but at worst by over 10⁵ (in Ge). By the later, fuller set of those repeats, about one in nine distances between the minima, and one in seven Huang–Rhys factors, moved by 10% or more. Searching 26 crossings in all coordinates changed their barriers by about 20% of their mean, and lowered 5 by over 0.1 eV. In a small cell, VASP's HSE06 repeated 172 sums of the two relaxation energies to 0.3% of their mean in the wider gaps, and to 0.5% in the narrower. In one more it ended in another electronic state, and was 55% higher. A barrier that rests on an extended curve is rough. Searching 61 defects again, with three times the random moves, found a lower state at 7 of their 183 stable charges (4%).", "definitions": "Q is the mass-weighted distance along the straight line from the higher charge's minimum (x = 0) to the lower's (x = 1). A charge's relaxation energy is its energy at the other's structure above its own minimum. Its phonon energy is from the cell's curvature along Q about that minimum, and its Huang–Rhys factor counts the phonons in its relaxation. A barrier on the curves is the least classical energy at which the two states meet, with the carrier at its band's edge. Tunnelling or a crossing off the line can make a real activation energy far lower, and a repulsive centre's field adds to it. Marcus's is (released − λ)²/4λ, for the mean relaxation energy λ, where the two are within twofold. A capture is inverted if it releases more than the final charge's relaxation energy. Light's energies are vertical ones, between the level and that band's edge. They're given where they lie in the gap and both charges keep the carrier on the defect, and don't show that it glows. A width is at half height, for a Gaussian. It takes one vibration along the line for all those in the cell, and so is narrower than they would give wherever soft and stiff ones both take part. A cross-section is for direct capture by many phonons alone, into one final structure, and is the coefficient over √(3kT/m), with the density-of-states mass. It leaves out capture through excited or hydrogen-like states, other vibrations, Auger capture and light, so a real one can be far larger. The carrier is taken to be in its band, though many oxides trap holes by themselves. A host's atom between the sites, with an empty site beside it, has sometimes just swung aside by about 1 Å, with its bonds whole. A small v is a vacancy.", "notes_with_values_in_HSE06_unless_they_name_another_method": ["Some of these results are doubtful; see the notes after them."], "band_gap_eV": {"HSE06": 3.14, "DD-r²SCAN": 3.5, "HISS": 3.68, "r²SCAN": 2.61}, "level_above_valence_band_eV": {"HSE06": 1.53, "DD-r²SCAN": 1.73, "HISS": 1.89, "r²SCAN": 1.18}, "distance_between_the_minima_u½Å": {"HSE06": 2.44, "DD-r²SCAN": 2.55, "HISS": 2.68, "r²SCAN": 2.48}, "longest_move_of_an_atom_Å": {"HSE06": 0.34, "DD-r²SCAN": 0.37, "HISS": 0.4, "r²SCAN": 0.35}, "part_of_each_relaxation_energy_from_ions_beyond_the_cell_eV": 0.09, "states": [{"charge": 1, "net_spin_μB": 1, "structure_in_HSE06": "One N lies on a 4-fold site of C, with 4 Si at 1.85 to 1.92 Å. One N lies 0.82 Å from a 4-fold site of C, with 1 C at 1.38 Å and 2 Si at 1.67 to 1.72 Å. Those two atoms are 2.49 Å apart. Of the host's other atoms, these have drawn apart: C–Si from 1.88 to 2.50 Å.", "relaxation_energy_eV": {"HSE06": 1.18, "DD-r²SCAN": 1.26, "HISS": 1.43, "r²SCAN": 1.09}, "phonon_energy_meV": {"HSE06": 48, "DD-r²SCAN": 50, "HISS": 53, "r²SCAN": 48}, "Huang_Rhys_factor": {"HSE06": 24.0, "DD-r²SCAN": 24.0, "HISS": 26.0, "r²SCAN": 22.0}}, {"charge": 0, "net_spin_μB": 0, "structure_in_HSE06": "One N lies on a 4-fold site of C, with 4 Si at 1.80 to 2.20 Å. One N lies 0.86 Å from a 4-fold site of C, with 1 C at 1.44 Å and 2 Si at 1.66 Å. Those two atoms are 2.51 Å apart. Of the host's other atoms, these have drawn apart: C–Si from 1.88 to 2.74 Å.", "relaxation_energy_eV": {"HSE06": 0.98, "DD-r²SCAN": 1.02, "HISS": 1.1, "r²SCAN": 0.93}, "phonon_energy_meV": {"HSE06": 57, "DD-r²SCAN": 57, "HISS": 58, "r²SCAN": 56}, "Huang_Rhys_factor": {"HSE06": 16.0, "DD-r²SCAN": 17.0, "HISS": 18.0, "r²SCAN": 16.0}}], "electron_capture": {"reaction": "N_C–N_i(+1) + e⁻ → N_C–N_i(0)", "centre": "attractive", "energy_released_eV": {"HSE06": 1.62, "DD-r²SCAN": 1.78, "HISS": 1.79, "r²SCAN": 1.43}, "barrier_on_the_curves_eV": {"HSE06": "not found, as the level stops moving", "DD-r²SCAN": "not found, as the level stops moving", "HISS": "not found, as the level stops moving", "r²SCAN": "not found, as the level stops moving"}, "Marcus's_barrier_eV": {"HSE06": 0.07, "DD-r²SCAN": 0.09, "HISS": 0.05, "r²SCAN": 0.04}, "emitted_light_eV": {"HSE06": 0.64, "DD-r²SCAN": 0.75, "HISS": 0.69, "r²SCAN": 0.5}, "its_width_at_0_K_eV": {"HSE06": 0.34, "DD-r²SCAN": 0.34, "HISS": 0.34, "r²SCAN": 0.33}, "absorbed_light_that_frees_the_carrier_eV": {"HSE06": 2.8, "DD-r²SCAN": 3.03, "HISS": 3.23, "r²SCAN": 2.52}, "no_cross_section": "The curves give none."}, "hole_capture": {"reaction": "N_C–N_i(0) + h⁺ → N_C–N_i(+1)", "centre": "neutral", "energy_released_eV": {"HSE06": 1.53, "DD-r²SCAN": 1.73, "HISS": 1.89, "r²SCAN": 1.18}, "barrier_rests_on_an_extended_curve_in": "HSE06, DD-r²SCAN, HISS and r²SCAN", "barrier_on_the_curves_eV": {"HSE06": 0.01, "DD-r²SCAN": 0.02, "HISS": 0.01, "r²SCAN": 0.0}, "Marcus's_barrier_eV": {"HSE06": 0.05, "DD-r²SCAN": 0.08, "HISS": 0.08, "r²SCAN": 0.01}, "emitted_light_eV": {"HSE06": 0.34, "DD-r²SCAN": 0.47, "HISS": 0.45, "r²SCAN": 0.09}, "absorbed_light_that_frees_the_carrier_eV": {"HSE06": 2.5, "DD-r²SCAN": 2.75, "HISS": 2.99, "r²SCAN": 2.11}, "direct_multiphonon_cross_section_at_300_K_cm²": {"HSE06": 3.5e-15, "DD-r²SCAN": 2.9e-15, "HISS": 3.5e-15, "r²SCAN": 4.5e-15}, "its_range_among_the_hybrids_in_decades": 0.1, "in_HSE06": {"coupling_eV_per_u½Å": 0.017, "coupling_taken_at": "N_C–N_i(+1)", "Sommerfeld_factor_at_300_K": 1.0, "coefficient_at_300_K_cm³_per_s": 3.2e-08, "cross_section_cm²": {"150 K": 5e-15, "450 K": 2.8e-15}, "its_activation_energy_near_300_K_eV": -0.01}}, "agreement_between_methods": {"the_level_lies": {"in the gap's lower half": "HSE06, DD-r²SCAN and r²SCAN", "in the gap's upper half": "HISS"}, "the_electron's_capture_is": {"inverted": "HSE06, DD-r²SCAN, HISS and r²SCAN"}, "the_hole's_capture_is": {"inverted": "HSE06, DD-r²SCAN, HISS and r²SCAN"}, "range_of_λ_among_the_hybrids_as_percent_of_its_mean": 16}, "atoms_in_HSE06": {"orbital_that_takes_the_carrier": "By Löwdin's projections at x = 0.5 and one k-point, which can make like atoms differ, it has 55% on C1 (mostly p), 7% on N1 (mostly p) and 6% on Si1 (mostly p), and 5% on the half of the atoms that is furthest from the defect.", "bonds_and_near_distances_that_change_most_Å_from_+1_to_0": ["Si1–C1 2.449 → 1.907", "Si1–N2 1.854 → 2.200", "Si4–N2 1.920 → 1.854", "Si5–N2 1.921 → 1.855", "C1–N1 1.379 → 1.439", "Si2–N1 1.719 → 1.661"], "columns": "atom | place at x = 0, in Å from the defect's middle | move to x = 1, in Å | moments at x = 0 and 1, in μB | Bader charges likewise", "nearest_atoms": ["N1 | 0.00 -0.62 1.08 | 0.01 0.10 0.07 | 0.10 0.00 | -2.04 -2.01", "N2 | 0.00 0.62 -1.08 | 0.00 0.04 0.01 | 0.01 0.00 | -2.38 -2.34", "C1 | -0.01 -1.75 1.87 | 0.00 -0.14 -0.29 | 0.49 0.00 | -1.08 -1.71", "Si1 | 0.00 -1.14 -0.51 | 0.00 -0.24 0.24 | 0.04 0.00 | 2.99 2.93", "Si2 | 0.00 0.73 2.14 | 0.00 0.05 0.04 | 0.03 0.00 | 2.96 2.97", "Si3 | 0.00 0.56 -2.92 | 0.00 0.00 0.06 | 0.00 0.00 | 2.92 2.93", "Si4 | -1.56 1.45 -0.33 | 0.04 -0.02 0.00 | 0.00 0.00 | 2.88 2.90", "Si5 | 1.56 1.45 -0.33 | -0.04 -0.02 0.00 | 0.00 0.00 | 2.88 2.90"]}, "curves_in_HSE06": {"columns": "x | Q in u½Å | the cell's energy in eV above its own minimum, of N_C–N_i(+1) | of N_C–N_i(0). Brackets mark a point that the curve leaves out, as one charge's electrons are changing their state there or before it, and a dash one that wasn't obtained.", "points": ["-1.00 | -2.45 | 2.640 | (3.851)", "-0.78 | -1.90 | 1.437 | 2.668", "-0.55 | -1.34 | 0.639 | 1.858", "-0.32 | -0.78 | 0.193 | 1.341", "0.00 | 0.00 | 0.000 | 0.887", "0.25 | 0.61 | 0.090 | 0.609", "0.50 | 1.22 | 0.331 | 0.343", "0.75 | 1.83 | 0.711 | 0.109", "1.00 | 2.44 | (1.093) | 0.000", "1.30 | 3.18 | (1.494) | 0.272", "1.43 | 3.50 | (1.911) | 0.634", "1.60 | 3.92 | (2.802) | 1.452", "1.76 | 4.29 | (4.084) | 2.665"]}, "host_crystal": {"primitive_cell_Å": ["3.0779 0.0000 0.0000", "-1.5390 2.6655 0.0000", "0.0000 0.0000 10.0772"], "supercell_matrix": [[0, 4, 0], [2, -1, -1], [-5, -2, 0]], "nearest_image_Å": 12.3, "means_over_directions_in_r²SCAN": {"optical_permittivity": 6.64, "static_permittivity": 10.0, "mean_longitudinal_optical_phonon_meV": 121}, "masses_of_one_band_and_valley_in_HSE06": {"electron": {"density_of_states": 0.35, "harmonic_mean": 0.34}, "hole": {"density_of_states": 1.6, "harmonic_mean": 0.68}}}, "notes_on_the_results": {"notes_with_values_in_HSE06_unless_they_name_another_method": ["This N_C–N_i(0) lies 0.77 eV above the lowest that was found at that charge, which lies on the hexagonal site of C. The level between the two charges' lowest states, which needs a change of site, is at 0.75 eV from the valence band's edge.", "In N_C–N_i(0) an atom lies just far enough off its site that our test doesn't count it as the named defect.", "In HSE06, DD-r²SCAN, HISS and r²SCAN the level stops moving along the line before it reaches the conduction band. An excited state, which an extended curve may follow, or other motions could still take it there, so this doesn't show that electrons are captured slowly.", "In HSE06, DD-r²SCAN, HISS and r²SCAN the carrier changes its orbital on the defect between the minima. The curves keep to one orbital, so barriers beyond that change are less sure."]}, "run_times": ["HSE06 relaxation and search for lower electronic states in our DFT code, 4 runs (161 atoms): 24 to 57 s each on one H100.", "HSE06 in our DFT code: both charges' relaxations, the points of both curves, and the searches for lower electronic states (161 atoms): 215 s on one H100.", "HSE06 relaxation of the perfect supercell, and band edges in the primitive cell, in our DFT code (160 atoms): 14 s on one H200.", "HSE06 electron–phonon couplings with the band edges in our DFT code (161 atoms): 124 s on one H100.", "DD-r²SCAN in our DFT code: both charges' relaxations, the points of both curves, and the searches for lower electronic states (161 atoms): 278 s on one H100.", "DD-r²SCAN relaxation of the perfect supercell, and band edges in the primitive cell, in our DFT code (160 atoms): 15 s on one H200.", "HISS in our DFT code: both charges' relaxations, the points of both curves, and the searches for lower electronic states (161 atoms): 252 s on one H100.", "HISS relaxation of the perfect supercell, and band edges in the primitive cell, in our DFT code (160 atoms): 38 s on one H200.", "r²SCAN in our DFT code: both charges' relaxations, the points of both curves, and the searches for lower electronic states (161 atoms): 1,327 s on 32 vCPUs (AMD EPYC 9755).", "r²SCAN relaxation of the perfect supercell, and band edges in the primitive cell, in our DFT code (160 atoms): 17 s on 32 vCPUs (AMD EPYC)."]}